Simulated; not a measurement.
{"formula": "Ag2CdGeTeSe3", "space_group": "Cm", "property": "point defect", "of": {"defect": "interstitial H"}, "method": {"name": "HSE06 supercell at one k-point, with the atoms held where r²SCAN+rVV10 left them after a search in PBEsol, and corrected for its size", "program": "VASP 6.6.1, with our DFT code for the band gap and the permittivities, and pydefect 0.10.1 for the correction", "known_error": "Hydrogen's levels were 0.09 eV from measured ones on average in eight semiconductors."}, "notes": ["A shallow level's depth isn't the hybrid's own, since the model takes its mass and permittivity from the study in r²SCAN.", "The remaining notes are on the crystal's structure and ground state.", "r²SCAN+rVV10 puts Cu's and Ag's filled d levels too high, so such a compound's gap is typically 0.6 to 1.1 eV too narrow, and can close."], "caution": "Some of these results are doubtful; see the notes after them.", "structure": {"cell": {"a": 8.529, "b": 8.358, "c": 7.38, "beta": 124.12}, "sites": [["Ag", "4b", 0, 0.2287, 0], ["Cd", "2a", 0.4705, 0, 0.4801], ["Ge", "2a", 0.9653, 0, 0.4816], ["Te", "2a", 0.3313, 0, 0.7476], ["Se", "2a", 0.8499, 0, 0.7087], ["Se", "4b", 0.3644, 0.2721, 0.2451]], "relaxed_in": "r²SCAN+rVV10", "starting_structure": "a calculated one from the Open Quantum Materials Database"}, "values": {"host_band_gap_eV": 0.7, "stable_charges": [1, 0], "transition_levels": [{"charges": "+1/0", "above_valence_band_eV": 0.69, "below_conduction_band_eV": 0.01, "kind": "shallow donor"}]}, "ground_state": {"method": "r²SCAN+rVV10", "program": "our DFT code", "energy_above_hull_meV_per_atom": 40, "magnetic_order": "none"}, "notes_on_the_results": {"notes": ["Charges from +1 to −1 were calculated, in a supercell of 48 atoms whose images lie 11.2 Å apart. There, at one mean-value k-point, away from Γ, VASP relaxed 14 defect structures with PBEsol, and then, with r²SCAN+rVV10, the best at each charge that the defect held. A relaxation stops, often at its first step in the second functional, once it is predicted to gain under 4 meV more in the first or 8 meV in the second, and that gain is counted. One that runs out of steps may have up to 50 meV left. The size correction (after Kumagai and Oba) uses a static permittivity of 10.6 to 11.8 by axis, from our DFT code's perturbation theory with r²SCAN. That functional gives this crystal a direct gap of only 0.20 eV, so the permittivity is a rough one, from a coarse k-mesh that avoids the points of high symmetry.", "VASP then ran HSE06 on three of the defect's structures and on the perfect cell, with the atoms held. Those are the states that were stable in r²SCAN or might become so, and the hybrid hasn't tested any other charge. The valence-band top is the perfect cell's highest level, moved by r²SCAN's step from its k-point to the true top, and the gap of 0.7 eV is HSE06's by our DFT code. These values leave out spin–orbit coupling, which narrows the ground state's gap by 0.05 eV.", "As the Fermi level rises through the gap, the defect's charge goes from +1 to 0. (+1/0) is shallow: no deeper state of its electron was found, and a hydrogen-like model with a calculated band mass of 0.094 free-electron masses binds it by roughly 0.01 eV. No negative state was found to be stable in the gap (though the crossing (+1/−1) lies only 0.19 eV inside the conduction band).", "Counting from the valence-band top, the study from r²SCAN+rVV10's energies, in the same gap, has (+1/0) shallow, about 0.01 eV from the conduction-band bottom by a hydrogen-like model.", "At a charge of +1, it has 1 Se at 1.53 Å, and one Ag atom has moved 0.8 Å away from it.", "Only its likeliest places were calculated, so a lower one may have been missed. With so narrow a gap in r²SCAN the bands are far from parabolic, so the band mass is rough, and so is a shallow level's depth. Only the nearest neighbours are listed, so longer bonds may be left out."]}, "run_times": {"this_property": ["Our DFT code, r²SCAN single point, 2 runs (8 atoms): 15 s (45 k-points) and 33 s (180 k-points) on 4 vCPUs (Intel Xeon).", "Our DFT code, r²SCAN single point with band energies (8 atoms, 96 k-points, bands at 194 k-points): 19 s on 16 vCPUs (AMD EPYC).", "Our DFT code, r²SCAN single point with band energies, 3 runs (8 atoms): from 17 s (96 k-points, bands at 5 k-points) to 20 s (100 k-points, bands at 4 k-points) on 4 vCPUs, summing to 56 s.", "Our DFT code, HSE06 single point with band energies, 2 runs (8 atoms, 75 k-points): 2.3 min (bands at 1 k-point) and 3.0 min (bands at 5 k-points) on 16 vCPUs (AMD EPYC).", "Our DFT code, HSE06 single point (8 atoms, 75 k-points): 2.0 min on 16 vCPUs (AMD EPYC).", "Our DFT code, r²SCAN DFPT permittivity and Born charges with their ground state (8 atoms, 36 k-points): 2.0 min on 16 vCPUs (AMD EPYC).", "Our DFT code, r²SCAN DFPT Γ-point phonons with their ground state (8 atoms, 36 k-points): 11 min on 16 vCPUs (AMD EPYC).", "pydefect, finite-size charge corrections, 20 runs: 2 to 3 s each on 4 vCPUs (AMD EPYC), summing to 48 s.", "Its runs, timed or not, include those on the perfect crystal, and the semilocal search for the defect's structures."]}}